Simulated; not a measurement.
{"formula": "SmIr2Si2", "space_group": "P4/nmm", "property": "plasma frequency and Fermi velocity", "method": {"name": "r²SCAN", "program": "Our DFT code and BoltzTraP2 26.3.1", "known_error": "In our tests on 28 metals, its plasma frequencies missed the measured ones by 13% in the median and were mostly too high, most of all in the magnets Fe and FeSn, at 1.7 and 2.6 times the measured."}, "notes": ["BoltzTraP2 interpolated the bands from 126 irreducible k-points. The sums over the Fermi surface are at 300 K, without spin–orbit coupling. The plasma frequency is Drude's, unscreened. All electrons are taken to have one mean free path λ, which isn't calculated. Correlations that make electrons heavier are left out.", "The remaining notes are on the crystal's structure and ground state.", "A real form can lie above another if it is made at high pressure or temperature. DFT can also misrank two forms, as r²SCAN puts rutile above anatase, and hcp Co above bcc.", "Sm is calculated as trivalent, with its 4f electrons held in the core, so their moment and levels are left out. Its PAW file is pslibrary's, regenerated with an added f projector that was set by agreement with VASP.", "The ground state's values with spin–orbit coupling are our DFT code's without it, plus the changes that VASP finds in r²SCAN, since our DFT code can't add it with our PAW files that hold 4f electrons in the core."], "caution": "The crystal's structure or ground state is in some doubt; see the notes after the results.", "structure": {"origin_choice": 2, "cell": {"a": 4.145, "c": 9.829}, "sites": [["Sm", "2c", 0.25, 0.25, 0.255], ["Ir", "2a", 0.75, 0.25, 0], ["Ir", "2c", 0.25, 0.25, 0.6274], ["Si", "2b", 0.75, 0.25, 0.5], ["Si", "2c", 0.25, 0.25, 0.8704]], "relaxed_in": "r²SCAN", "starting_structure": "a calculated one from the Materials Project"}, "values": {"plasma_frequency_eV": 4.09, "rms_fermi_velocity_1e5_m_per_s": 4.83, "resistivity_times_mean_free_path_1e-16_ohm_m2": 15.5, "lowest_plasma_frequency_eV": 2.34, "highest_plasma_frequency_eV": 4.73, "resistivity_times_mean_free_path_along_best_axis_1e-16_ohm_m2": 12.2, "resistivity_times_mean_free_path_along_worst_axis_1e-16_ohm_m2": 34.4}, "ground_state": {"method": "r²SCAN", "program": "our DFT code", "energy_above_hull_meV_per_atom": 27, "magnetic_order_without_4f_moments": "none"}, "notes_on_the_results": {"notes": ["The plasma frequency is 4.73 eV in the ab plane and 2.34 along c, with a root mean square of 4.09. On their own k-mesh, these sums have 0.46 states per eV and atom at the Fermi level.", "The resistivity times λ is 12.2 × 10⁻¹⁶ Ω m² in the ab plane and 34.4 along c, with a harmonic mean of 15.5.", "The remaining notes are on the crystal's structure and ground state.", "The crystal lies 27 meV per atom above another structure of this formula, one from the Materials Project in space group I4/mmm."]}, "run_times": {"this_property": ["Our DFT code, r²SCAN single point with band energies (10 atoms, 256 k-points, bands at 56 k-points): 16 s on 4 vCPUs (AMD EPYC).", "Our DFT code, r²SCAN single point with band energies, 2 runs (10 atoms, 256 k-points): 8 s (bands at 126 k-points) and 12 s (bands at 320 k-points) on 16 vCPUs (AMD EPYC).", "BoltzTraP2, band interpolation and Boltzmann transport, 2 runs (10 atoms, 7 bands): 3 s (56 irreducible k-points) and 4 s (126 irreducible k-points) on 4 vCPUs (Intel Xeon).", "Together these used 6.9 vCPU-minutes."]}}